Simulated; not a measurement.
{"title": "H* + H* → H₂(g), with both atoms from the first of two neighbouring top atoms that aren't dimerised (GeH–H and GeH–H) on H-covered Si(001)-2×1, with its top layer of Ge", "sort": "recombinative desorption", "process": "epitaxy on Si from the vapour, or its doping, pretreatment or contamination", "equation": "H* + H* → H₂(g)", "surface": "H-covered Si(001)-2×1, with its top layer of Ge: rows of dimers, of which one in eight is opened into two units like those of the dihydride. Each dangling bond bears H. The site is two neighbouring top atoms that aren't dimerised (Ge and Ge), which each bear H. Each also has an outer H. In this step both atoms leave the first. A later move of H from the second, which would give a monohydride dimer, wasn't sought. In the equation, * marks a group on the surface.", "series": [{"series": "recombinative desorption, as the site changes (reaction: H* + H* → H₂(g); crystal: Si; face: (001)-2×1; cover of the other sites: H; top layers: with its top layer of Ge)", "what_changes": "the site", "here": "with both atoms from the first of two neighbouring top atoms that aren't dimerised (GeH–H and GeH–H)"}, {"series": "recombinative desorption, as the top layers change (reaction: H* + H* → H₂(g); crystal: Si; face: (001)-2×1; cover of the other sites: H; site: two neighbouring top atoms that aren't dimerised, of which only the first reacts)", "what_changes": "the top layers", "here": "with its top layer of Ge, with both atoms from the first of two neighbouring top atoms that aren't dimerised (GeH–H and GeH–H)"}, {"series": "recombinative desorption, as the reaction changes (crystal: Si; face: (001)-2×1; cover of the other sites: H; site: two neighbouring top atoms that aren't dimerised, of which only the first reacts; top layers: with its top layer of Ge)", "what_changes": "the reaction", "here": "H* + H* → H₂(g), with both atoms from the first of two neighbouring top atoms that aren't dimerised (GeH–H and GeH–H)"}], "method": {"slab": "The slab has 7 atomic layers, and was built at the bulk's r²SCAN+rVV10 lattice constants. Its lowest two layers are held, as is the underside's ending of H. The top's reconstruction and cover were chosen, and weren't tested against others. For this record DFT relaxed all but the 64 held atoms of the slab's 162 (Ge₁₆Si₉₆H₅₀), in a periodic cell of 15.37 by 15.37 Å at 90° (2.36 nm²) that is 27.5 Å high.", "dft": "Plane-wave PAW DFT in our DFT code, with a cutoff of 510 eV (around which the plane waves fade out), the single k-point (0.25, 0.25), Gaussian smearing of 0.02 eV and a dipole correction. Each gas is one molecule in a box, at the same cutoff. Structures were converged on r²SCAN+rVV10's own forces, to 0.03 eV/Å unless a doubt says otherwise, by our optimiser, in which a learned potential only chooses the next point. Each energy is then a single point with a search for lower electronic states, magnetic ones included. The values in HSE06-D3(BJ), rev-vdW-DF2, RPBE and ωB97M-V are such single points on r²SCAN+rVV10's structures, and not those methods' own minima or saddles. RPBE has no dispersion term, so can put a state that dispersion binds, as it does a large adsorbed molecule, far too high.", "search": "Paths were searched with the potential PET-MAD (PET-MAD-S 1.6, learned from r²SCAN without spin), with D3(BJ) added. From 1 choice of reacting atoms it relaxed 109 poses with the bonds half made, tried to climb from 15 of them to saddles, and drove the bonds from 10 other starts, and found 25 paths, repeats included. 3 of the lowest paths were then tried in DFT. The record gives one that runs downhill from the gas if there is one, and otherwise the lowest, preferring those without side reactions. Each saddle has a negative curvature in DFT, and was followed down on both sides. A lower path, or another reaction altogether, may exist.", "clusters": "A value “on a cluster” is the slab's in ωB97M-V, plus the named method's less ωB97M-V's on H12Ge2Si2, which is cut from each structure around the reacting atoms, with H on its 8 cut bonds. A gas is its own cluster. Those runs are our DFT code's, all-electron and scalar-relativistic, with the functionals in x2c-TZVPPall with added diffuse functions, and with no counterpoise correction. CCSD(T) is on restricted Hartree–Fock orbitals, with a frozen core and frozen natural orbitals, in x2c-TZVPPall, and MP2 adds the step to x2c-QZVPPall with diffuse functions, without extrapolating. Whatever the cluster leaves out, such as most of a molecule's binding by dispersion, stays the hybrid's. As a test of the cut, the change from r²SCAN+rVV10 to ωB97M-V in the barrier differs by 0.00 eV between cluster and slab, or 0% of that value.", "zero_point_terms": "They are harmonic, from the vibrations of 6 atoms at and around the reacting bonds, with all the others held. Each is for r²SCAN+rVV10's own states, and needn't suit a method whose value is between others.", "warnings": "The optimiser's points go through the program's interface for dynamics, which can warn of a trajectory's energy whenever the search jumps to an unrelated structure. A real change of electronic state at a given structure shows against its single point, and is then listed as a doubt."}, "known_errors": ["This sort of step missed our check against measurements. Against 6 measured barriers to the desorption of H₂ from Si, Ge and diamond, and of HCl and HBr from Ge, with zero-point terms added and the lowest of our mechanisms for each, r²SCAN+rVV10 was off by 0.33 eV on average (15% of their mean size), and too high in 4. On the same structures the error was 0.34 eV (15%) in HSE06-D3(BJ), 0.43 eV (19%) in rev-vdW-DF2, 0.49 eV (21%) in RPBE. Of 8 differences over 0.3 eV between those cases, r²SCAN+rVV10 had the right sign in 8, and was off by 0.63 eV (39%) on average. Most of the references rest on desorption peaks with an assumed prefactor, and are uncertain by about 15%. The largest misses, on diamond, are each for one mechanism. ", "In 94 random steps of this kind, a second search with two to four times the tries found a path more than 0.1 eV lower, or one with no barrier, in 6, where barriers averaged 1.0 eV. Six slower ones hadn't ended, and neither search can find a mechanism that wasn't among its routes.", "On our structures, mostly of non-metals, VASP's single points repeated 133 of r²SCAN+rVV10's barriers to 0.008 eV on average (1% of their mean size), and 159 reaction energies to 0.012 eV (1%). A finer k-mesh moved such values by under 0.01 eV on average (under 1%), and by 0.17 eV at most.", "Energies are electronic ones, extrapolated to no smearing, with no zero-point, thermal or entropy terms and no spin–orbit coupling. They hold for this slab and coverage, and the slab's size wasn't varied for this case."], "doubts": ["Some of these results are doubtful; see the notes after them."], "reacting_bonds": {"site_and_mechanism": "both atoms leave one Ge atom", "bonds_to_form": ["H145–H161"], "bonds_to_break": ["Ge11–H145", "Ge11–H161"]}, "outcome": "One saddle was found on the path.", "values": [{"quantity": "barrier", "definition": "The energy of the saddle less that of the surface before the step.", "eV": {"r²SCAN+rVV10": 1.67, "CCSD(T) on a cluster": 1.8, "HSE06-D3(BJ)": 1.73, "rev-vdW-DF2": 1.53, "RPBE": 1.59, "ωB97M-V": 1.8}, "agreement": "The slab's 4 methods with dispersion span 0.27 eV, or 16% of r²SCAN+rVV10's value.", "zero_point_term_to_add_eV": {"r²SCAN+rVV10": -0.11}}, {"quantity": "reverse barrier", "definition": "The energy of the saddle less that of the path's end.", "eV": {"r²SCAN+rVV10": 0.51, "CCSD(T) on a cluster": 0.45, "HSE06-D3(BJ)": 0.62, "rev-vdW-DF2": 0.63, "RPBE": 0.64, "ωB97M-V": 0.52}, "agreement": "The slab's 4 methods with dispersion span 0.12 eV, or 24% of r²SCAN+rVV10's value.", "zero_point_term_to_add_eV": {"r²SCAN+rVV10": -0.05}}, {"quantity": "reaction energy", "definition": "The energy of the products apart less that of the surface before the step. It's negative where the step releases energy. The surface after was relaxed from this path's end, and may not be in its lowest form.", "eV": {"r²SCAN+rVV10": 0.94, "CCSD(T) on a cluster": 1.15, "HSE06-D3(BJ)": 0.97, "rev-vdW-DF2": 0.65, "RPBE": 0.47, "ωB97M-V": 1.11}, "agreement": "The slab's 4 methods with dispersion agree on the sign, and span 0.46 eV, or 49% of r²SCAN+rVV10's value. RPBE, without dispersion, has the same sign as r²SCAN+rVV10.", "zero_point_term_to_add_eV": {"r²SCAN+rVV10": -0.17}}, {"quantity": "reaction energy before anything leaves", "definition": "The energy of the path's end less that of the surface before the step.", "eV": {"r²SCAN+rVV10": 1.16, "CCSD(T) on a cluster": 1.35, "HSE06-D3(BJ)": 1.11, "rev-vdW-DF2": 0.9, "RPBE": 0.95, "ωB97M-V": 1.29}, "agreement": "The slab's 4 methods with dispersion agree on the sign, and span 0.39 eV, or 34% of r²SCAN+rVV10's value. RPBE, without dispersion, has the same sign as r²SCAN+rVV10.", "zero_point_term_to_add_eV": {"r²SCAN+rVV10": -0.07}}, {"quantity": "desorption energy of what leaves", "definition": "The energy of the products apart less that of the path's end. It includes the surface's relaxation afterwards, and no barrier to it was searched for.", "eV": {"r²SCAN+rVV10": -0.22, "CCSD(T) on a cluster": -0.2, "HSE06-D3(BJ)": -0.14, "rev-vdW-DF2": -0.25, "RPBE": -0.49, "ωB97M-V": -0.17}, "agreement": "The slab's 4 methods with dispersion agree on the sign, and span 0.11 eV, or 50% of r²SCAN+rVV10's value. RPBE, without dispersion, has the same sign as r²SCAN+rVV10.", "zero_point_term_to_add_eV": {"r²SCAN+rVV10": -0.11}}], "rate_constants": {"about": "log₁₀ of rates in s⁻¹ over one saddle at one site, by harmonic transition-state theory. Each takes its method's energies, and r²SCAN+rVV10's quantum vibrations of the atoms that the zero-point terms cover, with those under 50 cm⁻¹ raised to that. The spread is that of the methods with dispersion. It isn't the whole error, since tunnelling, other paths, anharmonic motion and the other atoms' entropy are left out. None is given where a barrier is too low for the theory, or from a molecule that the method binds by under 3kT. They haven't been checked against measurements, and aren't rates of growth or etching.", "tables": [{"of": "From the surface before the step over the saddle.", "rates": [{"celsius": 400, "log10_per_second": {"r²SCAN+rVV10": 1.7, "CCSD(T) on a cluster": 0.7, "HSE06-D3(BJ)": 1.3, "rev-vdW-DF2": 2.8, "RPBE": 2.3, "ωB97M-V": 0.7}, "spread_in_decades": 2.1}, {"celsius": 600, "log10_per_second": {"r²SCAN+rVV10": 4.5, "CCSD(T) on a cluster": 3.7, "HSE06-D3(BJ)": 4.1, "rev-vdW-DF2": 5.3, "RPBE": 4.9, "ωB97M-V": 3.7}, "spread_in_decades": 1.6}, {"celsius": 800, "log10_per_second": {"r²SCAN+rVV10": 6.2, "CCSD(T) on a cluster": 5.6, "HSE06-D3(BJ)": 5.9, "rev-vdW-DF2": 6.9, "RPBE": 6.6, "ωB97M-V": 5.6}, "spread_in_decades": 1.3}, {"celsius": 1000, "log10_per_second": {"r²SCAN+rVV10": 7.4, "CCSD(T) on a cluster": 6.9, "HSE06-D3(BJ)": 7.2, "rev-vdW-DF2": 8.0, "RPBE": 7.7, "ωB97M-V": 6.9}, "spread_in_decades": 1.1}]}]}, "states": {"about": "All of these are r²SCAN+rVV10's, unless a key names another method. An atom's number is its place in the cell, and a bonded neighbour is any atom within about 1.3 times the sum of the covalent radii, which at a saddle can be a mere contact. Energies count from the surface before the step, with any arriving gas far away. An imaginary wavenumber is from DFT's curvature along a direction that the optimiser's model gave, so its size is a lower limit. Stiff vibrations are the harmonic ones above 1300 cm⁻¹, of the atoms around the reacting bonds alone. Bader's charges are left out where their basins were doubtful, and on a slab with covalent bonds between like atoms, where their signs can mislead. Löwdin's are on another scale, and are too positive by the electrons that their orbitals miss, as their mean shows. A slab's gap and edges are those of the whole thin slab at its k-points, surface states and underside included, so they aren't the material's own. Those points omit Γ, so they can overstate even the slab's gap, and serve only to compare states. Where a molecule has no bound empty level, its LUMO is a state of its box. The dipole is the whole cell's, and is positive where its positive end is on top.", "in_order": [{"state": "the surface before the step", "is": "a minimum", "energy_eV": 0.0, "lengths_Å": {"H145–H161": 2.46, "Ge11–H145": 1.53, "Ge11–H161": 1.53}, "stiff_vibrations_per_cm": [2081, 2096, 2117], "bonded_neighbours_Å": {"Ge11": "H161 1.53, H145 1.53, Si27 2.37, Si23 2.37", "H145": "Ge11 1.53", "H161": "Ge11 1.53"}, "loewdin_charges_e": {"Ge11": 0.12, "H145": -0.03, "H161": -0.03, "mean of all atoms": 0.04}, "gap_eV": {"r²SCAN+rVV10": 2.02, "HSE06-D3(BJ)": 2.48}, "band_edges_from_the_vacuum_eV": {"r²SCAN+rVV10": {"highest_filled": -5.31, "lowest_empty": -3.29}, "HSE06-D3(BJ)": {"highest_filled": -5.54, "lowest_empty": -3.06}}, "dipole_e_Å": 0.24}, {"state": "the path's start", "is": "a minimum", "energy_eV": 0.0, "lengths_Å": {"H145–H161": 2.46, "Ge11–H145": 1.53, "Ge11–H161": 1.53}}, {"state": "the saddle", "is": "a saddle", "energy_eV": 1.67, "lengths_Å": {"H145–H161": 1.23, "Ge11–H145": 1.71, "Ge11–H161": 1.59}, "angles_deg": {"Ge11–H145–H161": 63, "Ge11–H161–H145": 73}, "imaginary_wavenumber_per_cm": 1122, "stiff_vibrations_per_cm": [1528, 1895, 2077], "bonded_neighbours_Å": {"Ge11": "H161 1.59, H145 1.71, Si27 2.40, Si23 2.40", "H145": "Ge11 1.71", "H161": "Ge11 1.59"}, "loewdin_charges_e": {"Ge11": -0.09, "H145": 0.07, "H161": 0.08, "mean of all atoms": 0.04}, "gap_eV": {"r²SCAN+rVV10": 2.02, "HSE06-D3(BJ)": 2.48}, "dipole_e_Å": 0.24}, {"state": "the path's end", "is": "a minimum", "energy_eV": 1.16, "lengths_Å": {"H145–H161": 0.76, "Ge11–H145": 2.36, "Ge11–H161": 2.14}, "stiff_vibrations_per_cm": [1661, 4000], "bonded_neighbours_Å": {"Ge11": "H162 1.89, Si23 2.46, Si27 2.46", "H145": "H161 0.76", "H161": "H145 0.76"}, "loewdin_charges_e": {"Ge11": 0.0, "H145": 0.04, "H161": 0.08, "mean of all atoms": 0.04}, "gap_eV": {"r²SCAN+rVV10": 1.99, "HSE06-D3(BJ)": 2.44}, "dipole_e_Å": 0.25, "other_bonds_since_the_reactants": "Ge11–H162 formed"}, {"state": "the surface after the step", "is": "a minimum", "stiff_vibrations_per_cm": [1532], "bonded_neighbours_Å": {"Ge11": "H162 1.81, Si27 2.44, Si23 2.44"}, "loewdin_charges_e": {"Ge11": 0.0, "mean of all atoms": 0.04}, "gap_eV": {"r²SCAN+rVV10": 1.66, "HSE06-D3(BJ)": 2.17}, "band_edges_from_the_vacuum_eV": {"r²SCAN+rVV10": {"highest_filled": -5.28, "lowest_empty": -3.61}, "HSE06-D3(BJ)": {"highest_filled": -5.49, "lowest_empty": -3.32}}, "dipole_e_Å": 0.21, "other_bonds_since_the_reactants": "Ge11–H162 formed"}, {"state": "the leaving gas", "is": "a molecule of H₂", "lengths_Å": {"H145–H161": 0.74}, "stiff_vibrations_per_cm": [4431], "bonded_neighbours_Å": {"H145": "H161 0.74", "H161": "H145 0.74"}, "loewdin_charges_e": {"H145": 0.04, "H161": 0.04, "mean of all atoms": 0.04}, "homo_lumo_gap_eV": {"r²SCAN+rVV10": 10.91, "HSE06-D3(BJ)": 11.49}}]}, "structures": {"about": "Positions in Å of the reacting groups and the atoms that hold them, with the vacuum along +z. The slab is periodic in its plane, so two bonded atoms may be printed a cell apart. The minima and saddles are r²SCAN+rVV10's.", "the path's start": "Ge11 7.54 7.69 15.14; Si23 7.74 5.76 13.77; Si27 7.74 9.61 13.77; H145 6.13 7.69 15.74; H161 8.52 7.69 16.31; H162 10.70 7.69 16.31", "the saddle": "Ge11 7.87 7.69 15.19; Si23 7.73 5.76 13.78; Si27 7.73 9.62 13.78; H145 6.17 7.69 14.95; H161 6.57 7.69 16.11; H162 10.62 7.69 16.28", "the path's end": "Ge11 8.00 7.69 15.45; Si23 7.78 5.85 13.83; Si27 7.78 9.52 13.83; H145 5.65 7.69 15.18; H161 5.91 7.68 15.90; H162 9.88 7.69 15.63"}, "notes_on_the_results": {"doubts": ["The products apart lie below the path's end, so the surface or the molecule has rearranged, and the desorption energy is no plain binding energy."]}, "run_times": ["relaxations with the learned potential PET-MAD and D3(BJ) (162 atoms): 29 s on 8 vCPUs (Intel Xeon).", "search for the step's paths with the learned potential PET-MAD and D3(BJ) (162 atoms): 1,845 s on 16 vCPUs (AMD EPYC).", "r²SCAN+rVV10 relaxation in our DFT code, with the learned potential PET-MAD choosing the steps, 2 runs (160 to 162 atoms): 69 to 114 s each on 16 vCPUs (AMD EPYC, Intel Xeon).", "r²SCAN+rVV10 single point in our DFT code, with a search for lower electronic states, 6 runs (160 to 162 atoms): 121 to 757 s each on 16 vCPUs (AMD EPYC, Intel Xeon).", "r²SCAN+rVV10 search for saddles and their ends in our DFT code, with the learned potential PET-MAD choosing the steps (162 atoms): 999 s on 16 vCPUs (AMD EPYC).", "r²SCAN+rVV10 relaxation of a molecule in our DFT code, with the learned potential PET-MAD choosing the steps (2 atoms): 22 s on 8 vCPUs (AMD EPYC).", "r²SCAN+rVV10 single point of a molecule in our DFT code, with a search for lower electronic states (2 atoms): 21 s on 8 vCPUs (AMD EPYC).", "rev-vdW-DF2 single point of a molecule in our DFT code, with a search for lower electronic states (2 atoms): 12 s on 8 vCPUs (AMD EPYC).", "RPBE single point of a molecule in our DFT code, with a search for lower electronic states (2 atoms): 9 s on 8 vCPUs (AMD EPYC).", "HSE06-D3(BJ) single point of a molecule in our DFT code, with a search for lower electronic states (2 atoms): 15 s on 8 vCPUs (AMD EPYC).", "ωB97M-V single point of a molecule in our DFT code, with a search for lower electronic states (2 atoms): 40 s on 8 vCPUs (AMD EPYC).", "rev-vdW-DF2 single point in our DFT code, with a search for lower electronic states (162 atoms): 97 s on 16 vCPUs (AMD EPYC).", "RPBE single point in our DFT code, with a search for lower electronic states (162 atoms): 94 s on 16 vCPUs (AMD EPYC).", "HSE06-D3(BJ) single point in our DFT code, with a search for lower electronic states (162 atoms): 23 s on one H200.", "ωB97M-V single point in our DFT code, with a search for lower electronic states (162 atoms): 84 s on one H200.", "rev-vdW-DF2 single points on 3 structures in our DFT code, with a search for lower electronic states (162 atoms): 359 s on 16 vCPUs (AMD EPYC).", "RPBE single points on 3 structures in our DFT code, with a search for lower electronic states (162 atoms): 251 s on 16 vCPUs (AMD EPYC).", "HSE06-D3(BJ) single points on 3 structures in our DFT code, with a search for lower electronic states (162 atoms): 65 s on one H200.", "ωB97M-V single points on 3 structures in our DFT code, with a search for lower electronic states (162 atoms): 235 s on one H200.", "r²SCAN+rVV10 force constants by finite differences in our DFT code, 4 runs (160 to 162 atoms): 367 to 875 s each on 16 vCPUs (AMD EPYC, Intel Xeon).", "r²SCAN+rVV10 force constants by finite differences in our DFT code (2 atoms): 34 s on 8 vCPUs (AMD EPYC).", "single points of a molecule or a capped cluster in HSE06-D3(BJ), ωB97M-V, r²SCAN+rVV10, in a triple-zeta basis, in our DFT code, 5 runs (2 to 16 atoms): 5 to 13 s each on 8 vCPUs (AMD EPYC).", "CCSD(T) of a molecule or a capped cluster in a triple-zeta basis, with MP2 in a quadruple-zeta one, in our DFT code, 4 runs (14 to 16 atoms): 44 to 49 s each on 16 vCPUs (AMD EPYC).", "CCSD(T) of a molecule or a capped cluster in a triple-zeta basis, with MP2 in a quadruple-zeta one, in our DFT code (2 atoms): 5 s on 8 vCPUs (AMD EPYC)."]}